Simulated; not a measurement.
{"formula": "AgAlTeSe", "space_group": "I2_12_12_1", "property": "second-order optical susceptibility", "method": {"name": "r²SCAN perturbation theory to third order, for the electrons at low frequency with the ions held, on the structure from r²SCAN+rVV10", "program": "The DFT code, with our own scripts for the figures over directions", "known_error": "In our tests on 17 crystals with gaps over 1.5 eV in r²SCAN, a main entry was typically 15% from the one measured with infrared light and at worst 3 times it, in NaNO₂, and small entries were far rougher."}, "notes": ["The response has local fields but no excitons, and keeps r²SCAN's own gap, which is about 1.6 eV on its k-mesh, though a mesh can miss the band edges.", "d is half of χ⁽²⁾, in Voigt's notation with x, y and z along a, b and c. Symmetry, and Kleinman's at low frequency, gives the entries that aren't listed, and all change sign in the inverted crystal.", "A powder's d is Kurtz and Perry's root mean square over orientations, which ignores phase matching. The largest d is a size, without its sign.", "The values leave out spin–orbit coupling.", "The remaining notes are on the crystal's structure and ground state.", "r²SCAN+rVV10 puts Cu's and Ag's filled d levels too high, so such a compound's gap is typically 0.6 to 1.1 eV too narrow, and can close.", "With spin–orbit coupling a gap in r²SCAN+rVV10 is usually too narrow, so it needn't be nearer the real one than the gap without."], "structure": {"cell": {"a": 6.078, "b": 6.281, "c": 11.382}, "sites": [["Ag", "4c", 0, 0.25, 0.1107], ["Al", "4c", 0, 0.25, 0.6164], ["Te", "4a", 0.7328, 0, 0.25], ["Se", "4b", 0.25, 0.9593, 0]], "relaxed_in": "r²SCAN+rVV10", "starting_structure": "a calculated one, made by putting other elements into a structure from the Materials Project or the Crystallography Open Database and relaxing it with the learned potential PET-OMat"}, "values": {"powder_d_pm_per_V": 18.0, "largest_d_with_pump_and_harmonic_polarised_alike_pm_per_V": 24.6, "light_polarised_for_that_d": "at θ = 55° from z and φ = 45° from x", "d_pm_per_V": {"d14": 21.3}, "refractive_indices_for_light_polarised": {"along a": 2.628, "along b": 2.652, "along c": 2.593}, "miller_ratio_pm_per_V": 0.088}, "ground_state": {"method": "r²SCAN+rVV10", "program": "dft", "energy_above_hull_meV_per_atom": 27, "magnetic_order": "none"}, "notes_on_the_results": {"notes": ["Miller's ratio is the powder's d over the cube of the mean linear susceptibility. The run bounds its own numerical error at 0.01 pm/V in an entry of d."]}, "run_times": {"this_property": ["r²SCAN DFPT Raman tensors and χ⁽²⁾ with their ground state (8 atoms, 4×4×4 k-mesh, 7×7×7 k-mesh for the density and further k-points of its own for the field's response): 5.7 min on 16 vCPUs (AMD EPYC)."]}}